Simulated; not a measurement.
{"formula": "Li2Mn3CrO8", "space_group": "C2/m", "property": "magnetic ground state among collinear orders", "method": {"name": "r²SCAN+U (U = 1.7 eV on Mn and 1 eV on Cr)", "program": "dft", "known_error": "On oxides and halides with a U in our tests, it told rightly whether a magnet has a net moment or is an antiferromagnet in 158 of 184, missed measured ordered moments by 0.3 μB on average, and gave an order to 10 of 11 that really have none. Its competing phases and elements may have used any of our builds. Put on one zero, their energies agreed within 0.13 meV per atom in nine of ten, but about one magnetic run in fifty ended in another state."}, "notes": ["The moments are spins alone, and a site's is that within a sphere whose radius is about 0.4 of its atom's shortest bond.", "A label such as Mn1 counts that element's sites, in the structure's order.", "In our tests on oxides, the gap in r²SCAN with a U missed measured ones by 0.5 eV on average, and was about as often too wide as too narrow."], "caution": "Some of these results are doubtful; see the notes after them.", "structure": {"cell": {"a": 10.078, "b": 5.715, "c": 5.781, "beta": 123.14}, "sites": [["Li", "4i", 0.3865, 0, 0.133], ["Mn", "2a", 0, 0, 0], ["Mn", "4f", 0.25, 0.25, 0.5], ["Cr", "2c", 0, 0, 0.5], ["O", "4i", 0.2367, 0, 0.71], ["O", "4i", 0.2592, 0, 0.2929], ["O", "8j", 0.024, 0.2283, 0.2667]], "relaxed_in": "r²SCAN+U (U = 1.7 eV on Mn and 1 eV on Cr)", "starting_structure": "a guess, made by putting other elements into another crystal's structure, and relaxing or resizing it with learned potentials"}, "values": {"magnetic_order": "ferrimagnetic", "kind_of_order_is_decided_in_this_method": true, "net_moment_μB_per_formula_unit": 7.0, "magnetisation_T": 0.59, "site_moments_μB": {"Mn1": 3.35, "Mn2": 2.65, "Cr": -2.4, "O2": 0.05}, "list_of_orders": [{"order": "the ground state's order (spins opposed in none of the Mn2–Mn2 pairs at 2.86 Å, all of the Cr–Mn1 pairs at 2.90 Å, all of the Cr–Mn2 pairs at 2.91 Å and none of the Mn2–Mn2 pairs at 5.07 Å)", "energy_meV_per_magnetic_atom": -5.7}, {"order": "spins opposed in none of the Mn2–Mn2 pairs at 2.86 Å, half of the Cr–Mn1 pairs at 2.90 Å, half of the Cr–Mn2 pairs at 2.91 Å and all of the Mn2–Mn2 pairs at 5.07 Å", "energy_meV_per_magnetic_atom": -4.3}, {"order": "spins opposed in none of the Mn2–Mn2 pairs at 2.86 Å, all of the Cr–Mn1 pairs at 2.90 Å, half of the Cr–Mn2 pairs at 2.91 Å and all of the Mn2–Mn2 pairs at 5.07 Å", "energy_meV_per_magnetic_atom": -2.0}, {"order": "parallel spins", "energy_meV_per_magnetic_atom": 0}, {"order": "spins opposed in all of the Mn2–Mn2 pairs at 2.86 Å, all of the Cr–Mn1 pairs at 2.90 Å, half of the Cr–Mn2 pairs at 2.91 Å and none of the Mn2–Mn2 pairs at 5.07 Å", "energy_meV_per_magnetic_atom": 2.2}]}, "ground_state": {"method": "r²SCAN+U", "program": "dft", "energy_above_hull_meV_per_atom": 0}, "notes_on_the_results": {"notes": ["By their coarse meshes of k-points, the list's energies can be several meV off.", "Spins are parallel out to 2.86 Å, and opposed in all of the Cr–Mn1 pairs at 2.89 Å and in all of the Cr–Mn2 pairs at 2.90 Å.", "This is the lowest state found from 14 collinear starts. The list's distances and energies, per Mn or Cr atom, are from rougher runs with fewer k-points, on the structure relaxed from parallel spins. With the two compared states relaxed and with the full k-points, this state lies 7.4 meV per Mn or Cr atom below parallel spins. In rougher runs, whose k-points may differ, another magnetic order lies only 3.6 meV per Mn or Cr atom above the one that is given, and has a gap in r²SCAN+U that is about 0.4 eV wider. The list leaves out further states, from +2.1 up.", "The electrons with a U may settle in several states, and this is the lowest that a search found in this cell."]}}